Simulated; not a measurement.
{"formula": "Sc3Cu7Zn2", "space_group": "R-3m", "property": "plasma frequency and Fermi velocity", "method": {"name": "r²SCAN", "program": "The DFT code and BoltzTraP2 26.3.1", "known_error": "In our tests on 28 metals, its plasma frequencies missed the measured ones by 13% in the median and were mostly too high, most of all in the magnets Fe and FeSn, at 1.7 and 2.6 times the measured."}, "notes": ["BoltzTraP2 interpolated the bands from 826 irreducible k-points. The sums over the Fermi surface are at 300 K, without spin–orbit coupling. The plasma frequency is Drude's, unscreened. All electrons are taken to have one mean free path λ, which isn't calculated. Correlations that make electrons heavier are left out."], "values": {"plasma_frequency_eV": 4.41, "rms_fermi_velocity_1e5_m_per_s": 4.22, "resistivity_times_mean_free_path_1e-16_ohm_m2": 11.4, "lowest_plasma_frequency_eV": 4.32, "highest_plasma_frequency_eV": 4.45, "resistivity_times_mean_free_path_along_best_axis_1e-16_ohm_m2": 10.7, "resistivity_times_mean_free_path_along_worst_axis_1e-16_ohm_m2": 12.9}, "structure": {"cell": {"a": 5.001, "c": 24.136}, "sites": [["Sc", "3a", 0, 0, 0], ["Sc", "6c", 0, 0, 0.1413], ["Cu", "3b", 0, 0, 0.5], ["Cu", "18h", 0.1653, 0.8347, 0.2488], ["Zn", "6c", 0, 0, 0.3332]], "relaxed_in": "r²SCAN", "starting_structure": "a calculated one from the Alexandria database"}, "ground_state": {"method": "r²SCAN", "program": "dft", "energy_above_hull_meV_per_atom": 29, "magnetic_order": "none"}, "notes_on_the_results": {"notes": ["The plasma frequency is 4.45 eV in the ab plane and 4.32 along c, with a root mean square of 4.41. On their own k-mesh, these sums have 0.61 states per eV and atom at the Fermi level.", "The resistivity times λ is 10.7 × 10⁻¹⁶ Ω m² in the ab plane and 12.9 along c, with a harmonic mean of 11.4."]}, "run_times": {"this_property": ["r²SCAN single point with band energies (12 atoms, 256 k-points, bands at 58 k-points): 21 s on 4 vCPUs (AMD EPYC).", "r²SCAN single point with band energies, 6 runs (12 atoms, 256 k-points): from 11 s (bands at 132 k-points) to 30 s (bands at 826 k-points) on 16 vCPUs (AMD EPYC), summing to 1.9 min.", "BoltzTraP2, band interpolation and Boltzmann transport, 4 runs (12 atoms, 7 bands): from 3 s (58 irreducible k-points) to 7 s (826 irreducible k-points) on 4 vCPUs (Intel Xeon), summing to 19 s.", "Together these used 33 vCPU-minutes."]}}